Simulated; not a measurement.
{"material": "amorphous Al₆₇Si₃₃ oxide", "nominal_atomic_percent": {"Al": 25.14, "O": 62.48, "Si": 12.38}, "how_its_cells_were_made": "The learned potential PET-MAD-S 1.6 cooled 6 melts of about 100 atoms (starting temperature 3600 to 4100 K) at 80 to 91 K/ps, with its pressure corrected to DFT's, to 45% of their starting temperature, and then to 300 K in a few ps. VASP, in r²SCAN+rVV10 without spin, then relaxed each glass's atoms and volume at 0 K. Springs kept the hot anions from pairing. So fast a quench leaves more disorder than a real glass has, and the composition may really crystallise or unmix.", "cell": "Number 3 of 6. One cell's values scatter about the glass's.", "atoms_in_the_cell": {"Al": 26, "O": 65, "Si": 13}, "structure": {"method": "A learned potential's quench, last relaxed in r²SCAN+rVV10 by our DFT code.", "cubic_cell_side_angstrom": 10.72, "positions_angstrom": {"Al": [[3.2, 10.33, 4.0], [0.02, 9.31, 4.41], [0.56, 3.74, 10.05], [3.19, 7.29, 4.96], [5.81, 9.02, 4.87], [10.52, 2.85, 2.18], [7.79, 4.1, 1.8], [7.02, 6.71, 3.35], [5.28, 2.27, 7.77], [0.96, 10.41, 1.84], [2.73, 8.77, 10.34], [1.34, 7.39, 2.28], [4.31, 8.28, 7.66], [2.71, 0.57, 8.7], [4.03, 7.57, 2.35], [9.23, 9.35, 7.3], [5.41, 2.03, 4.9], [6.73, 0.02, 10.59], [9.27, 0.86, 0.98], [3.5, 3.89, 8.69], [7.14, 6.73, 6.6], [1.88, 9.42, 6.82], [9.28, 4.88, 8.46], [3.74, 0.66, 1.04], [4.93, 4.62, 5.44], [6.17, 5.64, 8.81]], "O": [[5.27, 4.05, 8.67], [1.12, 4.41, 5.71], [0.09, 7.51, 4.89], [0.39, 8.48, 7.23], [5.34, 6.22, 2.78], [5.98, 6.43, 10.33], [9.29, 9.88, 3.64], [5.91, 0.69, 8.7], [8.22, 1.04, 10.16], [5.33, 9.43, 6.58], [8.41, 5.5, 1.03], [2.65, 7.91, 1.16], [3.24, 9.84, 7.92], [6.68, 10.04, 3.83], [9.47, 1.4, 7.73], [6.71, 5.01, 5.82], [3.55, 2.11, 8.45], [2.6, 6.88, 3.38], [4.18, 8.13, 9.51], [1.15, 8.46, 9.76], [4.28, 0.84, 4.41], [0.19, 6.32, 1.63], [0.37, 3.76, 8.22], [6.07, 1.25, 6.42], [7.93, 10.5, 1.49], [4.18, 8.69, 4.06], [4.17, 6.06, 5.45], [2.76, 10.63, 10.39], [8.42, 3.41, 8.91], [8.86, 2.71, 1.62], [2.42, 3.98, 10.09], [10.59, 3.76, 3.58], [1.27, 0.49, 7.56], [4.7, 3.13, 6.27], [10.1, 10.31, 6.01], [8.81, 7.65, 6.63], [0.04, 1.15, 2.15], [0.76, 8.96, 2.79], [2.9, 7.94, 6.55], [6.62, 9.1, 9.95], [10.44, 2.16, 10.15], [5.38, 0.6, 0.73], [2.64, 5.07, 7.75], [7.06, 2.69, 4.52], [0.2, 2.03, 5.59], [6.09, 3.93, 1.55], [6.69, 7.46, 4.98], [5.65, 6.96, 7.62], [1.78, 9.89, 5.04], [3.52, 4.81, 1.67], [4.79, 3.81, 3.85], [9.48, 7.69, 10.62], [7.79, 5.02, 3.5], [10.52, 10.15, 0.51], [0.97, 3.71, 1.16], [7.78, 7.99, 2.53], [5.13, 8.37, 1.27], [3.19, 2.27, 1.28], [10.24, 5.24, 10.0], [7.81, 5.77, 8.08], [9.15, 4.05, 5.69], [9.56, 9.65, 8.94], [7.67, 9.96, 7.1], [10.62, 5.93, 7.31], [2.7, 10.6, 2.3]], "Si": [[6.29, 10.63, 7.3], [9.1, 2.0, 9.18], [10.4, 7.29, 6.41], [9.74, 6.24, 0.55], [5.61, 7.99, 10.5], [7.92, 9.58, 2.88], [1.16, 4.8, 7.26], [2.61, 3.68, 0.99], [7.71, 4.09, 4.89], [10.61, 3.54, 5.12], [10.64, 0.94, 6.73], [4.96, 4.61, 2.44], [10.37, 8.95, 10.09]]}}, "density": {"method": "The volume that VASP's r²SCAN+rVV10 gave after the learned potential's quench.", "known_error": "It was 4% from the measured density (root mean square) in 45 oxide glasses and dense films.", "g_per_cm3": 2.84}, "thermal_conductivity": {"method": "Calculated by the harmonic theory of Allen and Feldman, in r²SCAN+rVV10 without spin, by our plane-wave PAW DFT code. That relaxed the cell's atoms again at its volume, to 0.003 eV/Å, and found its force constants by perturbation theory, at 500 eV and Γ. They were interpolated to 4×4×4 wavevectors, with the long-ranged forces of the Born charges. A mode's diffusivity sums its couplings to the others by the heat flux, and we gave that sum's delta function a Gaussian's standard deviation of 1.5 meV, which is four spacings of the lower half of the modes. The modes have Bose–Einstein statistics, and the structure is frozen at every temperature. Anharmonicity, the long free paths of sound waves, any electrons' heat and a film's interfaces are left out.", "known_error": "It usually reads low, and it failed its check on films. For about 55 bulk oxide glasses at room temperature, it gave a median 0.8 of the measured value, and 0.65 to 1.1 for eight in ten. About a quarter of those were measured as diffusivities, which we multiplied by our own heat capacities. For 19 oxide and nitride films the median was 0.8 too, but that range was 0.5 to 1.6, and it predicted the changes between one laboratory's films no better than assuming none. In–Zn and In–Ga–Zn oxides read 0.45 to 0.75, and no oxide of Hf or Zr could be checked. Other temperatures are nearly unchecked, and the cold values can be much lower still, as Si₃N₄'s was at 100 K.", "at_300_k_w_per_m_k": 1.17, "along_x_y_and_z_at_300_k_w_per_m_k": [1.18, 1.18, 1.14], "by_temperature_w_per_m_k": {"100 K": 0.492, "150 K": 0.742, "200 K": 0.928, "250 K": 1.06, "300 K": 1.17, "400 K": 1.3, "500 K": 1.37, "600 K": 1.42}}, "dielectric_response": {"method": "Perturbation theory in r²SCAN+rVV10 by our DFT code, on a shifted 2×2×2 mesh, with the ions' part from the harmonic modes at Γ. One soft mode can dominate that part in a cell.", "known_error": "These weren't themselves checked against measurements. In 356 oxide cells both constants were a median 2% above those of a method in VASP, whose static constant erred by about 25% against measured oxides. That one was 1.6 to 1.8 times too high for five of nine films with much La or Zr, and only 0.4 to 0.6 of the four highest measured constants, those of Nb₂O₅, SrTa₂O₆, LaLuO₃ and a bismuth borate.", "electronic_dielectric_constant": 2.6, "static_dielectric_constant": 6.9, "mean_born_charges_e": {"Al": 2.77, "O": -1.73, "Si": 3.13}}, "run_times": ["r²SCAN+rVV10 relaxation, perturbation theory with a field and Allen–Feldman sums in our DFT code (104 atoms): 489 s on 16 vCPUs (AMD EPYC)."]}